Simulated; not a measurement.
{"formula": "SrSn4", "space_group": "Imma", "property": "optical response and colour of a metal", "method": {"name": "r²SCAN", "program": "dft", "known_error": "In our tests on 21 metals, its reflectance near 633 nm missed the measured one by 4 percentage points in the median, but by 19 to 28 in copper, TiN and AuAl₂, and in an earlier test by 38 in VN."}, "notes": ["The spectrum is that of independent particles, without local fields or spin–orbit coupling. The free electrons' damping isn't calculated, but taken as 0.1 eV. The transitions between bands are smeared by 0.1 eV, and their lifetimes, which would smooth peaks and dips, are left out.", "A reflectance is a flat surface's at normal incidence, and the colour is that of its mirror reflection in daylight. They and ε are means over polarisations. The film is free-standing and has that mean ε, and the sunlight is AM1.5G. The sphere is far smaller than the wavelength, and a value for a range is a mean over photon energy.", "The lowest plasmon is taken as the first energy at which ε₁ rises through zero with an ε₂ under 2, or under 5 if that zero is sharp. The strongest peak of energy loss can lie far higher. Over 8 eV ε₁ often grazes zero, so the plasmon can be many eV wide, and another zero could have counted. Its energy hasn't been tested against measurement.", "The remaining notes are on the crystal's structure and ground state.", "r²SCAN puts grey tin, the reference for Sn, about 0.1 eV per atom too far below white tin, the metal (against the real difference in Mehl et al., arXiv:2010.07168). So a metal's formation energy can be about 0.1 eV too high for each Sn atom, as our fit to measured intermetallics also finds, with a wide scatter. That changes its energy above the hull only where elemental Sn is a competing phase."], "caution": "The crystal's structure or ground state is in some doubt; see the notes after the results.", "values": {"unscreened_plasma_energy_of_free_electrons_eV": 5.58, "least_unscreened_plasma_energy_over_polarisations_eV": 3.62, "polarisation_of_plasmon_and_onset": "along c", "lowest_plasmon_eV": 12.68, "interband_onset_eV": null, "reflectance_percent": {"450 nm": 72, "550 nm": 75, "633 nm": 74, "650 nm": 74}, "permittivity_at_633_nm": {"ε1": -19, "ε2": 23}, "interband_ε2": {"0.5 eV": 123, "0.75 eV": 92, "1 eV": 56, "1.25 eV": 44, "1.5 eV": 32, "2 eV": 22, "3 eV": 10, "5 eV": 4.3}, "plasmonic_quality_−ε1/ε2_at_633_nm": 0.84, "colour_CIELAB": {"L*": 89, "a*": -1, "b*": 2, "C*": 2}, "sunlight_absorbed_by_an_opaque_piece_percent": 24, "daylight_through_a_10_nm_film_percent": 19, "width_of_hyperbolic_range_eV": 0.0, "absorption_of_a_small_sphere_in_water_um2_per_um3": {"400 to 700 nm": 11, "700 to 1350 nm": 2.6}, "mean_interband_ε2_from_800_to_2500_nm": 66}, "structure": {"cell": {"a": 4.838, "b": 7.06, "c": 16.993}, "sites": [["Sr", "4e", 0, 0.25, 0.3782], ["Sn", "4a", 0, 0, 0], ["Sn", "4e", 0, 0.25, 0.5857], ["Sn", "8h", 0, 0.0459, 0.8074]], "relaxed_in": "r²SCAN", "starting_structure": "a calculated one from the Alexandria database"}, "ground_state": {"method": "r²SCAN", "program": "dft", "energy_above_hull_meV_per_atom": 90, "magnetic_order": "none"}, "notes_on_the_results": {"notes": ["The free electrons' plasma energy is 5.58 eV (6.3 along a, 3.6 along b and 6.4 along c). The plasmon is given for light polarised along c, where the crystal conducts best. With the transitions between bands, the lowest plasmon lies at 12.68 eV, where that polarisation's ε₁ rises through zero and ε₂, with the free electrons' part, is 0.22.", "For light polarised along c, the ε₂ of the transitions between bands is already over 1 at 0.3 eV, the lowest energy that is looked at, so no onset is given. A clear window, in which it stays under 1 just above the plasmon, is looked for only where the plasmon lies under 5 eV.", "At 633 nm, by axis, ε is −28 + 19i along a, −7.0 + 26i along b and −24 + 24i along c. Depending on the polarisation, it reflects 82% along a, 63% along b and 77% along c, a contrast of 19 points.", "The absorption of a small sphere of it in water has no strong, clear peak between 0.5 and 5 eV, but rises to 114 μm² per μm³ by 5 eV. The sphere's plasmon needs ε₁ near −3.5 and a small ε₂.", "From 0.97 eV to 1.06 eV, ε₁ is negative for one polarisation and positive for another, and that is the widest of several such stretches. But to count as hyperbolic it has to be larger in size than ε₂ in both, and no such range is 0.05 eV wide. Within that stretch it comes nearest at 1.00 eV, where ε is −67 + 59i along a, 1.7 + 52i along b and −59 + 67i along c.", "The remaining notes are on the crystal's structure and ground state.", "Another structure of this formula, a measured one (COD 4312755) in space group Cmcm, lies 21 meV per atom below the crystal."]}, "run_times": {"this_property": ["r²SCAN single point with independent-particle optics (10 atoms, 240 k-points, 120-point k-mesh for the optics, 157 bands, k·p interpolation between the k-points): 1.9 min on 4 vCPUs (AMD EPYC)."]}}